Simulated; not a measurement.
{"formula": "Nb2PtTe6", "space_group": "C2/m", "property": "relaxed structure and formation energy", "method": {"name": "r²SCAN+rVV10", "program": "our DFT code", "known_error": "On layered crystals in our tests, it missed measured formation enthalpies by 0.08 eV per atom and volumes by 1.9% on average. Its competing phases and elements may have used any of our builds. Put on one zero, their energies agreed within 0.13 meV per atom in nine of ten, but about one magnetic run in fifty ended in another state."}, "notes": ["A learned potential took the relaxation's first steps, and DFT finished it. No distortion of lower symmetry was looked for, except any that an order of spins or orbitals brings, so the crystal may be unstable against one.", "The values with spin–orbit coupling rest on a further run, with no atom moved. All the others leave it out. In our tests on six compounds, our DFT code and VASP differed by 0.01 eV per atom on average in the coupling's effect on the formation energy.", "The hull is built from a list of measured and predicted phases of these elements, in the same method. Most of those were relaxed by a learned potential and then loosely by DFT, which in a few left the potential's cell as it was.", "In our tests the cohesive energies of 22 transition metals missed by 0.4 eV per atom on average, and a compound carries its elements' errors in proportion.", "The states at the Fermi level are averaged over about 0.1 eV.", "A label such as Te1 counts that element's sites, in the structure's order.", "The formation energy is relative to fcc Pt, bcc Nb and trigonal Te.", "Our list of phases has no other structure of this formula, so none was compared."], "values": {"formation_energy_eV_per_atom": -0.469, "energy_above_hull_meV_per_atom": 38, "cohesive_energy_eV_per_atom": 4.32, "band_gap_eV": 0.0, "states_at_fermi_level_per_eV_per_atom": 0.21, "unenhanced_sommerfeld_coefficient_mJ_per_K2_per_mol_of_atoms": 0.5, "density_g_per_cm3": 7.74, "volume_Å3_per_atom": 27.32, "magnetic_order": "none", "formation_energy_with_spin_orbit_eV_per_atom": -0.454, "band_gap_with_spin_orbit_eV": 0.0, "states_at_fermi_level_with_spin_orbit_per_eV_per_atom": 0.22, "dimensions_of_bonding": 2, "is_polar": false, "nearest_neighbours_Å": {"Pt–Te": 2.62, "Nb–Te": 2.81}, "neighbours": {"Pt": "4 Te (2 at 2.62 and 2 at 2.63 Å) [PtTe₄ square]", "Nb": "7 Te at 2.81 to 2.95 Å, 2 Pt at 3.46 Å and 2 Nb at 3.57 Å", "Te1": "1 Pt at 2.63 Å and 2 Nb at 2.82 Å", "Te2": "1 Pt at 2.62 Å, 2 Nb at 2.81 Å and 1 Te at 3.37 Å", "Te3": "3 Nb (2 at 2.85 and 1 at 2.95 Å) and 3 Te (1 at 3.37 and 2 at 3.43 Å)"}, "shortest_distances_of_other_pairs_Å": {"Pt–Pt": 3.57}, "lowest_mixture_of_other_formulas": [{"formula": "NbTe2", "space_group": "C2/m", "share_of_atoms": 0.667, "formation_energy_eV_per_atom": -0.547, "structure_is_from": "the Materials Project"}, {"formula": "PtTe2", "space_group": "P-3m1", "share_of_atoms": 0.333, "formation_energy_eV_per_atom": -0.427, "structure_is_from": "the Materials Project"}], "energy_above_that_mixture_meV_per_atom": 38}, "structure": {"cell": {"a": 13.77, "b": 3.573, "c": 11.277, "beta": 117.6}, "sites": [["Pt", "2a", 0, 0, 0], ["Nb", "4i", 0.3286, 0, 0.7164], ["Te", "4i", 0.0017, 0, 0.7676], ["Te", "4i", 0.2146, 0, 0.1219], ["Te", "4i", 0.3368, 0, 0.4594]], "relaxed_in": "r²SCAN+rVV10", "before_relaxation": {"source": "a calculated one, made by putting other elements into a structure from the Materials Project or the Crystallography Open Database and relaxing it with the learned potential PET-OMat", "space_group": "C2/m", "cell": {"a": 14.32, "b": 3.599, "c": 11.475, "beta": 119.38}, "sites": [["Pt", "2a", 0, 0, 0], ["Nb", "4i", 0.3321, 0, 0.7179], ["Te", "4i", 0.0003, 0, 0.7689], ["Te", "4i", 0.212, 0, 0.1248], ["Te", "4i", 0.3339, 0, 0.4611]]}}, "notes_on_the_results": {"notes": ["Through its 4 Te, Pt shares edges with 4 Nb. Through its 7 Te, Nb shares faces with 2 Nb, and edges with 2 Pt and 2 Nb.", "The strongest bonds, judged by their lengths, form layers, and the shortest contact between those is Te–Te at 3.77 Å.", "No lower state came from starting with parallel spins.", "Its electrons could fill whole bands, but these overlap the next by at least 0.81 eV."]}, "run_times": {"relaxation_and_ground_state": ["The learned potential PET-MAD, first guess at the structure, which DFT may not use (9 atoms): 27 s on 4 vCPUs (AMD EPYC).", "Our DFT code, r²SCAN+rVV10 single point, 4 runs (9 atoms): from 7 s (144 k-points, light settings) to 37 s (144 k-points, spin-polarised, light settings) on 4 vCPUs, summing to 78 s.", "Our DFT code, r²SCAN+rVV10 relaxation, 2 runs (9 atoms): 28 s (160 k-points, 7 steps) and 80 s (400 k-points, 5 steps) on 4 vCPUs.", "Our DFT code, r²SCAN+rVV10 single point with band energies (9 atoms, 225 k-points, bands at 239 k-points): 19 s on 16 vCPUs (AMD EPYC).", "Our DFT code, r²SCAN+rVV10 single point with density of states (9 atoms, 108 k-points, 864-point k-mesh for the density of states): 15 s on 16 vCPUs (AMD EPYC).", "Our DFT code, r²SCAN+rVV10+SOC single point with density of states (9 atoms, 108 k-points, 864-point k-mesh for the density of states): 49 s on 16 vCPUs (AMD EPYC).", "Together these used 36 vCPU-minutes."]}}